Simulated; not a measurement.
{"formula": "Hg5Te4S", "space_group": "R3m", "property": "Bader charges", "method": {"name": "r²SCAN+rVV10, with Bader's analysis of the density", "program": "our DFT code", "known_error": "In our tests on over 100 crystals, our DFT code's and VASP's mean charges of an element differed by 0.01 e in the median, and by about 0.3 e at most, in perchlorates, where our DFT code's match a calculation with all the electrons."}, "notes": ["Sites are numbered by element in the order of the structure's list, and are given only where an element's atoms differ by 0.05 e or more.", "A Bader charge is not an oxidation state: in a salt it's usually smaller, and in an alloy it also counts how the atoms share the space.", "Our own script averages the atoms' charges, and gives any maximum of the density on a bond between two like atoms of a non-metal or metalloid to those atoms.", "Electrons between the atoms, as in an electride, count as an atom's unless the density has a maximum there.", "The values leave out spin–orbit coupling."], "caution": "The crystal's structure or ground state is in some doubt; see the notes after the results.", "structure": {"cell": {"a": 4.53, "c": 55.433}, "sites": [["Hg", "3a", 0, 0, 0], ["Hg", "3a", 0, 0, 0.1949], ["Hg", "3a", 0, 0, 0.3904], ["Hg", "3a", 0, 0, 0.5973], ["Hg", "3a", 0, 0, 0.7925], ["Te", "3a", 0, 0, 0.1443], ["Te", "3a", 0, 0, 0.5467], ["Te", "3a", 0, 0, 0.742], ["Te", "3a", 0, 0, 0.9489], ["S", "3a", 0, 0, 0.3444]], "relaxed_in": "r²SCAN+rVV10", "starting_structure": "a calculated one from the Alexandria database"}, "values": {"mean_charges_e": {"Hg": 0.24, "Te": -0.15, "S": -0.6}, "charges_of_unlike_sites_e": {"Hg1": 0.49, "Hg2": 0.16, "Hg3": 0.25, "Hg4": 0.15, "Hg5": 0.16}, "mean_basin_volumes_Å3": {"Hg": 29.1, "Te": 38.4, "S": 29.2}}, "ground_state": {"method": "r²SCAN+rVV10", "program": "our DFT code", "energy_above_hull_meV_per_atom": 34, "magnetic_order": "none"}, "notes_on_the_results": {"notes": ["The remaining notes are on the crystal's structure and ground state.", "The ground state's bands, in r²SCAN+rVV10, touch or overlap only slightly, and that functional can close a real gap."]}, "run_times": {"this_property": ["Our DFT code, r²SCAN+rVV10 single point with Bader charges (10 atoms, 289 k-points): 26 s on 16 vCPUs (AMD EPYC)."]}}